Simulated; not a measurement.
{"formula": "PbSnTe2", "space_group": "R3m", "property": "Pockels effect", "method": {"name": "r²SCAN perturbation theory for χ⁽²⁾, the Raman tensors and the Born charges, and r²SCAN+rVV10 finite displacements for the vibrations at Γ, in a clamped cell at 0 K and at low optical frequency", "program": "The DFT code, with our own scripts for combining those by Veithen, Gonze and Ghosez's formula", "known_error": "In our tests on three crystals whose gaps in r²SCAN are under 1.5 eV, CdSe's r was 0.9 times the measured one, GaAs's 1.4 times, and CuCl's had the wrong sign."}, "notes": ["r is in Voigt's notation, with x along a and z along c. Symmetry gives the entries that aren't listed, and all change sign in the inverted crystal.", "Each largest value is over all polarisations of the light and directions of the field. The field's sense, which isn't given, is the one that makes r positive, and its parts' signs follow that.", "A field E changes the refractive index n by −n³rE/2.", "Where a cation has a lone pair, as Pb, Bi and Sn can, r²SCAN can greatly overstate the polar distortion, as it did in PbTiO₃ and Sn₂P₂S₆.", "The remaining notes are on the crystal's structure and ground state.", "Without spin–orbit coupling, the gap in r²SCAN+rVV10 of a compound of Pb, Bi or Po can be far wider than the real one, as it is in PbTe and Bi₂Te₃.", "With spin–orbit coupling a gap in r²SCAN+rVV10 is usually too narrow, so it needn't be nearer the real one than the gap without."], "caution": "Some of these results are doubtful; see the notes after them.", "structure": {"cell": {"a": 4.42, "c": 24.235}, "sites": [["Pb", "3a", 0, 0, 0], ["Sn", "3a", 0, 0, 0.172], ["Te", "3a", 0, 0, 0.5937], ["Te", "3a", 0, 0, 0.7713]], "relaxed_in": "r²SCAN+rVV10", "starting_structure": "a calculated one from the Alexandria database"}, "values": {"largest_r_pm_per_V": 21.8, "largest_n3r_pm_per_V": 2282, "largest_n3r_over_the_permittivity_along_the_field_pm_per_V": 51.2, "of_the_largest_r": {"light_polarised": "along c", "field": "along c", "electrons_part_pm_per_V": 6.13, "ions_part_pm_per_V": 15.7, "clamped_permittivity_along_the_field": 44.6, "vibrations_that_give_most": [{"frequency_cm-1": 72, "part_pm_per_V": 8.53, "kinetic_energy": "48% on Te and 47% on Pb"}, {"frequency_cm-1": 105, "part_pm_per_V": 6.51, "kinetic_energy": "67% on Te and 28% on Sn"}]}, "r_pm_per_V": {"r33": -21.8, "r51": -6.45, "r13": -4.56, "r22": 0.83}, "electrons_parts_pm_per_V": {"r33": -6.13, "r51": -0.98, "r13": -1.16, "r22": 0.91}, "ions_parts_pm_per_V": {"r33": -15.7, "r51": -5.47, "r13": -3.41, "r22": -0.08}, "refractive_indices_for_light_polarised": {"across c": 4.332, "along c": 4.713}}, "ground_state": {"method": "r²SCAN+rVV10", "program": "dft", "energy_above_hull_meV_per_atom": 58, "magnetic_order": "none"}, "notes_on_the_results": {"notes": ["The electrons' response keeps r²SCAN's own gap, which is about 0.4 eV on its k-mesh, though a mesh can miss the band edges. The cell is clamped, as above its acoustic resonances, so the part that a piezoelectric strain adds is left out.", "The product n³r is largest for about the same light and field as r.", "The ratio of n³r to the clamped permittivity along the field is largest for about the same light and field as r.", "Spin–orbit coupling, which this response leaves out, closes the crystal's calculated gap, and if it closes the real one these values don't hold.", "The remaining notes are on the crystal's structure and ground state.", "Another structure of this formula, one from the Materials Project in space group R-3m, lies 53 meV per atom below the crystal."]}, "run_times": {"this_property": ["r²SCAN DFPT Raman tensors and χ⁽²⁾ with their ground state (4 atoms, 5×5×5 k-mesh, 14×14×14 k-mesh for the density and further k-points of its own for the field's response): 5.7 min on 16 vCPUs (AMD EPYC).", "r²SCAN+rVV10 finite-difference Γ-point phonons with their ground state (4 atoms, 196 k-points): 21 s on 16 vCPUs (AMD EPYC).", "r²SCAN DFPT permittivity and Born charges with their ground state (4 atoms, 196 k-points, 784-point k-mesh for the density and further k-points of its own for the field's response): 97 s on 4 vCPUs (AMD EPYC).", "Together these used 1.7 vCPU-hours."]}}